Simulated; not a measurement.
{"formula": "GeAs2Se4", "space_group": "R-3m", "property": "electric field gradients and quadrupole couplings", "method": {"name": "r²SCAN+rVV10", "program": "dft", "known_error": "In our tests on 74 crystals, 83 quadrupole couplings of various elements lay typically 10% from the measured ones, and within 25% four times in five, though small ones can be far off."}, "notes": ["The gradients are for atoms at rest. Vzz is the tensor's principal value of largest size. A coupling is the size of eQVzz/h, for the isotope's tabulated quadrupole moment Q (Stone, IAEA, INDC(NDS)-0833, 2021). A site's number counts its element's sites in the structure's order."], "caution": "The crystal's structure or ground state is in some doubt; see the notes after the results.", "values": {"sites": {"Ge": {"Vzz_1e21_V_per_m2": 0.25, "asymmetry": 0.0, "isotope": "73Ge", "quadrupole_coupling_size_MHz": 1.18, "highest_NQR_line_MHz": 0.196}, "As": {"Vzz_1e21_V_per_m2": -0.9, "asymmetry": 0.0, "Vzz_axis": "along c", "isotope": "75As", "quadrupole_coupling_size_MHz": 6.79, "highest_NQR_line_MHz": 3.39}, "Se1": {"Vzz_1e21_V_per_m2": -7.88, "asymmetry": 0.0}, "Se2": {"Vzz_1e21_V_per_m2": 6.91, "asymmetry": 0.0}}}, "structure": {"cell": {"a": 3.82, "c": 37.696}, "sites": [["Ge", "3a", 0, 0, 0], ["As", "6c", 0, 0, 0.4239], ["Se", "6c", 0, 0, 0.1282], ["Se", "6c", 0, 0, 0.2896]], "relaxed_in": "r²SCAN+rVV10", "starting_structure": "a calculated one, made by putting other elements into a structure from the Materials Project or the Crystallography Open Database and relaxing it with the learned potential PET-OMat"}, "ground_state": {"method": "r²SCAN+rVV10", "program": "dft", "energy_above_hull_meV_per_atom": 73, "magnetic_order": "none"}, "notes_on_the_results": {"notes": ["By Löwdin's projections, As's p orbital along the axis of Vzz holds 0.92 electrons, and the two across it 0.91 each on average. These counts move charge from anions to cations, so they compare only between sites with like neighbours, and to about 0.03 electron. In our tests an imbalance of under 0.2 electron followed the gradient poorly.", "The remaining notes are on the crystal's structure and ground state.", "At its size, the gap in r²SCAN+rVV10 is typically 20 to 40% too narrow, by our tests, and can be under half the real one."]}, "run_times": {"this_property": ["r²SCAN+rVV10 single point with electric field gradients (7 atoms, 256 k-points): 12 s on 4 vCPUs (AMD EPYC).", "r²SCAN+rVV10 single point (7 atoms, 256 k-points): 9 s on 4 vCPUs (AMD EPYC).", "Together these used 84 vCPU-seconds."]}}